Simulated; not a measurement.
{"formula": "RbBi3O4I2", "space_group": "Amm2", "property": "refractive index and optical absorption", "method": {"name": "r²SCAN by independent particles, moved to HSE06's gap, without excitons, local fields, phonons or spin–orbit coupling", "program": "dft", "known_error": "In our tests on 54 crystals with direct gaps over 1.2 eV, it missed the refractive index measured below the gap by 3% on average, while Abbe numbers were about a quarter too high, and absorption near the edge was often only half the measured."}, "notes": ["If p, d or f levels of Bi and I form a band edge, spin–orbit coupling mixes them, which can shrink the spread between polarisations.", "The onsets share the error of HSE06's gap. In our tests on 56 compounds of Tl, Pb or Bi, HSE06 without spin–orbit coupling missed the measured gap by 0.5 eV on average, and was usually too wide.", "Coordinates of k are in the reciprocal axes of the conventional cell.", "The remaining notes are on the crystal's structure and ground state.", "With spin–orbit coupling a gap in r²SCAN is usually too narrow, so it needn't be nearer the real one than the gap without."], "caution": "Some of these results are doubtful; see the notes after them.", "structure": {"cell": {"a": 5.755, "b": 5.734, "c": 14.506}, "sites": [["Rb", "2a", 0, 0, 0], ["Bi", "2a", 0, 0, 0.3013], ["Bi", "2b", 0.5, 0, 0.4475], ["Bi", "2b", 0.5, 0, 0.8006], ["O", "8f", 0.2646, 0.2353, 0.373], ["I", "2a", 0, 0, 0.6584], ["I", "2b", 0.5, 0, 0.1428]], "relaxed_in": "r²SCAN", "starting_structure": "a calculated one, made by putting other elements into a structure from the Materials Project or the Crystallography Open Database and relaxing it with the learned potential PET-OMat"}, "values": {"refractive_index_at_long_wavelengths": 2.31, "electronic_permittivity": 5.33, "refractive_index_at_589_nm": 2.45, "refractive_index_at_589_nm_by_polarisation": {"along a": 2.51, "along b": 2.52, "along c": 2.31}, "birefringence_at_long_wavelengths": 0.165, "birefringence_at_589_nm": 0.213, "abbe_number": 11, "onset_of_direct_absorption_at_1_per_μm_eV": 3.03, "onset_above_band_gap_eV": 0.44, "onset_of_direct_absorption_at_10_per_μm_eV": 3.62, "direct_absorption_at_589_nm_per_μm": 0, "efficiency_of_an_ideal_solar_cell_0.5_μm_thick_by_direct_absorption_percent": 3.5}, "ground_state": {"method": "r²SCAN", "program": "dft", "energy_above_hull_meV_per_atom": 41, "magnetic_order": "none"}, "notes_on_the_results": {"notes": ["Every transition is moved up by 0.47 eV, which makes the least direct gap 3.03 eV, as in HSE06. The band gap in HSE06 is 2.59 eV, and without phonons nothing is absorbed between the two.", "The transition across r²SCAN's least direct gap, at the zone-boundary point k = (0, 0, 1), is allowed: its Kane energy 2|p|²/m is 3.80 eV, as a mean over polarisations (5.9 along a, 5.5 along b and 0.00 along c). That is summed over the 2 transitions within about 0.03 eV of the lowest.", "Some polarisation reaches 1 per μm at 3.03 eV, and at 3.34 eV all of them do, a spread of 0.31 eV. By axis, it is first reached at 3.03 eV along a, 3.03 eV along b and 3.34 eV along c.", "Up to 10 eV, the mean ε₂, smoothed by 0.1 eV, has peaks of 8.2 at 5.4 eV and 7.5 at 6.4 eV.", "Sunlight (AM1.5G) offers 5.1 mA/cm² above the band gap of 2.59 eV, of which a film 500 nm thick on a mirror, with no reflection at its front, absorbs 1.7 by direct transitions. With only the radiative loss of a perfect absorber with that gap, a film's efficiency would be 3.5%. With so indirect a gap a real film also absorbs with a phonon's help, as silicon does, and could be far more efficient.", "Spin–orbit coupling, which is left out, narrows the least direct gap by 0.79 eV, and may move the onsets by as much. The Abbe number would be lower, with the edge so near to blue light. A solar cell's efficiency could be far from this one.", "The remaining notes are on the crystal's structure and ground state.", "Without spin–orbit coupling, a wide gap in r²SCAN of an oxide of Bi is typically within about 10% of the measured edge of absorption."]}, "run_times": {"this_property": ["HSE06 single point with band energies (10 atoms, 36 k-points, bands at 3 k-points): 37 s on 16 vCPUs (Intel Xeon).", "r²SCAN single point with independent-particle optics (10 atoms, 72 k-points, 101 bands, k·p interpolation between the k-points): 85 s on 4 vCPUs (Intel Xeon).", "r²SCAN single point with independent-particle optics (10 atoms, 72 k-points, 1 k-point for the optics, 21 empty bands): 31 s on 4 vCPUs (Intel Xeon).", "Together these used 18 vCPU-minutes."]}}